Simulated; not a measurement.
{"formula": "LaCuZnP2", "space_group": "P3m1", "property": "infrared spectrum", "method": {"name": "r²SCAN, from the harmonic vibrations at Γ and the Born charges", "program": "our DFT code", "known_error": "In our tests of r²SCAN on 200 measured infrared and Raman lines of 41 crystals, half of the frequencies were within 1.6% and nine in ten within 7%, soft ones worst, but no intensity was compared with a measurement."}, "notes": ["By symmetry, the optical modes are 4A1 + 4E, seen in both Raman and infrared spectra.", "Only a few kinds of bond are examined in naming a mode's motion, so it may also stretch others.", "The lines are at their harmonic, transverse frequencies. Stability away from Γ wasn't calculated. Intensities are areas, averaged over directions and for a mole of the formula as it's written. A relative one has the largest as 100. Brackets give the direction of the field that is absorbed. Only the main shares of the kinetic energy are given."], "caution": "Some of these results are doubtful; see the notes after them.", "structure": {"cell": {"a": 4.055, "c": 6.789}, "sites": [["La", "1a", 0, 0, 0], ["Cu", "1b", "1/3", "2/3", 0.349], ["Zn", "1c", "2/3", "1/3", 0.6084], ["P", "1b", "1/3", "2/3", 0.7153], ["P", "1c", "2/3", "1/3", 0.2556]], "relaxed_in": "r²SCAN", "starting_structure": "a calculated one from the Alexandria database"}, "values": {"infrared_active_lines": 8, "strongest_line_cm-1": null}, "ground_state": {"method": "r²SCAN", "program": "our DFT code", "energy_above_hull_meV_per_atom": 0, "magnetic_order": "none"}, "repeats": [{"of": "the infrared spectrum", "report": ["Where the record gives no value, any figure that this repeat has for it isn't a value either.", "The force constants were calculated again, by displacements in VASP with r²SCAN, on the first calculation's structure, with no atom relaxed again. The highest mode lies at 331 cm⁻¹. The line at 239 cm⁻¹ moves to 239. The strengths weren't repeated, so the choice of the strongest line is the first calculation's. In r²SCAN the least direct gap is only 0.99 eV, and under 1 eV VASP's response needs more k-points than we give it time for.", "A value that rests on strengths which weren't repeated (here the strength of the strongest infrared line; the strength per volume of all the infrared lines; the share of the strongest infrared line in the strength of all) isn't checked by this."], "run_times": {"this_calculation": ["Our DFT code, r²SCAN DFPT Γ-point phonons with their ground state (5 atoms, 288 k-points): 14 s on 16 vCPUs (AMD EPYC)."]}}], "notes_on_the_results": {"notes": ["In r²SCAN the gap is only 0.26 eV, under the 0.3 eV that we ask of an infrared spectrum. So the spectrum's numbers are only as calculated, and none but the number of lines counts as a value.", "The Born charges, as means over directions and each element's atoms, are 4.41 for La, 0.27 for Cu, 2.02 for Zn and −3.36 for P.", "The remaining notes are on the crystal's structure and ground state.", "In r²SCAN, a gap as narrow as this crystal's is often half the real one, or less."]}, "run_times": {"this_property": ["Our DFT code, r²SCAN DFPT Γ-point phonons, permittivity and Born charges with their ground state (5 atoms, 288 k-points, further k-points of its own for the field's response): 29 s on 16 vCPUs (AMD EPYC)."]}}